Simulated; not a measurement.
{"material": "amorphous SiO₂/largely crystalline HfO₂ with an oxide layer of 50% Lu and 50% Mo", "family": "dipole layers between amorphous silica and largely crystalline hafnia", "design": {"dopant": "Lu", "codopant": "Mo", "share": 50}, "added_cations_1e14_per_cm2": {"Lu": 3.63, "Mo": 3.63}, "method": "Learned potentials made this structure. NEP89 quenched the two films, and PET-MAD relaxed them, and then, with every mass set to 25 u, melted the middle of the stack at 5000 K, held it at 3200 K for 4.5 ps, cooled it to 1400 K in 9 ps and then to 100 K, and relaxed it. r²SCAN at 500 eV (PAW, Γ point, dipole correction) then relaxed it for up to 12 steps, towards 0.12 eV/Å. Atoms tagged 0 stayed where the potentials put them, and those tagged 2 moved as one body. The undoped stacks' and crystalline oxides' values were calculated beforehand in the DFT code, with the same PAW files. A threshold shift is the vacuum step of a blank, which is the same stack with a layer of HfO₂, less this stack's.", "check_against_measurements": "This method missed its check: for six elements, differences between mean shifts were 0.32 V off, where 0.25 was allowed and predicting no change gives 0.44. That supports a large change's direction, and not its size. The other quantities are unchecked. No measured shift was compared for Lu. No measured shift was compared for Mo.", "limits": "There is no silicon channel, gate metal or fixed charge, and the layer was put at the interface by hand. The potentials have no explicit long-range electrostatics. PET-MAD's energies favour large dipoles more than r²SCAN's do, so it probably exaggerates differences between layers. The slab's free faces can set its gap. The melt's height is fixed by an assumed volume for each oxide, which the added thickness mostly repeats.", "note": "This is one small glass. Its step scatters from glass to glass by 0.6 to 1.2 V, depending on the layer, so only the mean of many is a prediction. A state's shares are as the DFT code divides it among the atoms, and another division would give other shares.", "zero_of_the_shifts": "The blank only adds HfO₂ to HfO₂, which should shift nothing, yet its vacuum step lies 0.26 ± 0.05 V from that of the stack with no layer, for an unknown cause. So the zero of these shifts is unsure by about that much, and those from the blank were mostly more negative than the measured ones. This layer's mean shift is negative from the blank and positive from the stack with no layer, so the calculation doesn't show which way it moves a threshold.", "threshold_shift_of_all_cells_V": {"mean": -0.122, "standard_error": 0.081, "cells": 127, "mean_from_the_stack_with_no_layer": 0.147}, "r2SCAN": {"vacuum_step_hafnia_less_silica_eV": -2.295, "slab_gap_eV": 2.468, "highest_filled_state_shares": {"Si": 0.03, "O": 0.94, "Hf": 0.0, "Mo": 0.0, "Lu": 0.02}, "lowest_empty_state_shares": {"Si": 0.01, "O": 0.4, "Hf": 0.01, "Mo": 0.58, "Lu": 0.01}, "threshold_shift_V": 0.463, "largest_force_left_eV_per_angstrom": 0.197, "dopants": {"Lu": {"effective_coordination_number": 4.7, "oxygen_bond_angstrom": 2.161, "share_of_its_oxygens_on_Si": 0.41, "share_of_its_oxygens_on_Hf": 0.41}, "Mo": {"effective_coordination_number": 3.83, "oxygen_bond_angstrom": 1.769, "share_of_its_oxygens_on_Si": 0.25, "share_of_its_oxygens_on_Hf": 0.25}}, "Si_O_Si_bridges": 41, "oxygens_on_one_Si": 14, "O_O_bonds": 0}, "structure_from_the_learned_potentials": {"cell_angstrom": [10.5, 10.5, 30.0], "elements": "Si O O O O Si O Si O O O O O O O O Si O O O O Si Si O Si Si Si Si O O O O O O O O O Si O O O Si Si O O O Si O Si Si Si Si O O Si O O O O O O O Si Si O O Si Si O Si O O Hf O O O Hf O O Hf O Hf Hf Hf O O O Hf Hf Hf O O O O O O O O O O O Hf O Hf Hf O O O Hf Hf O Hf O Hf O O O O O Hf Hf O O O O O Hf O O O O Hf Hf O Hf O O O O O O O Hf Hf Mo Mo O O O O O O Lu O O O Lu Mo O Lu O O O Lu O O O Mo O O", "tags": "11111001100110100000000001110111011111111100100110011011011010110000000121211111112121121212121212212222112111111121222221222111221221112222122211111111111111111111111111", "positions_angstrom": [[1.078, 0.246, 11.585], [7.358, 4.475, 11.616], [4.328, 0.376, 16.386], [2.5, 3.754, 11.138], [4.0, 0.155, 10.239], [8.188, 0.898, 6.787], [1.486, 5.811, 5.138], [3.882, 0.364, 11.836], [1.184, 5.512, 12.512], [5.612, 6.841, 7.135], [10.018, 4.666, 8.398], [3.591, 2.915, 17.151], [9.587, 1.188, 15.064], [2.063, 1.444, 7.758], [8.908, 9.107, 10.206], [3.98, 1.221, 5.81], [5.26, 0.381, 6.38], [0.76, 6.857, 7.454], [5.217, 0.581, 7.981], [10.128, 4.132, 5.891], [8.543, 2.496, 7.114], [6.962, 6.324, 7.933], [1.515, 7.2, 6.048], [6.756, 0.891, 5.975], [4.861, 9.972, 9.089], [1.303, 4.805, 11.075], [10.176, 2.492, 10.612], [8.391, 2.372, 14.974], [9.312, 0.175, 5.813], [3.982, 1.91, 12.21], [10.4, 7.575, 11.772], [10.411, 4.053, 10.819], [3.102, 7.544, 6.261], [10.307, 10.046, 12.252], [8.647, 2.238, 10.981], [2.426, 10.392, 12.364], [6.278, 9.442, 9.736], [5.152, 3.205, 17.402], [1.34, 10.346, 10.024], [10.444, 1.824, 9.152], [6.511, 5.584, 9.321], [7.686, 2.959, 12.085], [1.259, 4.335, 5.852], [4.125, 8.691, 8.396], [1.513, 5.754, 9.757], [7.865, 5.227, 7.068], [2.407, 1.551, 6.128], [0.201, 7.293, 14.306], [1.005, 7.078, 12.878], [0.943, 5.465, 8.275], [9.067, 4.085, 7.147], [7.754, 9.159, 9.092], [6.581, 1.839, 12.287], [0.387, 9.993, 7.677], [9.365, 8.822, 11.732], [5.904, 2.794, 20.951], [1.448, 0.438, 5.432], [0.712, 1.807, 11.657], [4.974, 4.077, 10.928], [7.754, 7.709, 8.366], [8.475, 3.094, 13.546], [8.077, 10.421, 8.132], [6.105, 5.245, 10.88], [3.872, 3.513, 11.964], [0.643, 8.482, 5.495], [5.111, 9.277, 6.056], [0.287, 9.986, 6.054], [4.492, 8.036, 6.939], [2.027, 2.975, 5.394], [0.948, 0.635, 8.679], [1.867, 4.512, 7.355], [3.816, 4.186, 13.432], [8.413, 9.689, 23.323], [6.423, 8.308, 19.985], [4.532, 9.682, 24.809], [0.931, 0.643, 19.168], [10.129, 0.974, 20.672], [6.37, 0.609, 19.938], [3.377, 2.641, 21.173], [10.201, 4.461, 16.943], [4.936, 6.997, 15.016], [4.712, 7.761, 20.776], [0.578, 0.928, 24.42], [2.176, 9.638, 19.614], [7.298, 0.94, 23.04], [5.859, 5.968, 20.59], [5.405, 4.304, 16.126], [5.83, 0.935, 24.434], [7.465, 6.401, 19.45], [3.17, 6.173, 23.329], [0.977, 7.992, 19.157], [1.723, 9.675, 24.848], [8.736, 1.053, 19.11], [4.532, 6.177, 24.811], [3.379, 6.171, 21.197], [1.725, 6.172, 24.848], [0.547, 4.833, 18.761], [6.978, 6.189, 24.862], [1.728, 2.674, 24.847], [0.692, 6.136, 20.939], [4.582, 4.432, 22.846], [0.58, 7.926, 24.425], [4.578, 0.93, 22.848], [0.58, 4.425, 24.423], [4.578, 4.353, 20.673], [8.76, 9.71, 21.114], [4.535, 2.684, 24.803], [0.606, 2.799, 20.594], [9.945, 4.447, 20.627], [10.128, 7.957, 20.725], [3.086, 4.474, 19.347], [4.644, 1.052, 20.79], [8.649, 6.251, 21.14], [2.085, 6.226, 19.468], [9.825, 0.94, 22.836], [6.394, 6.672, 17.61], [9.83, 7.934, 22.841], [4.583, 7.925, 22.851], [9.783, 9.689, 24.794], [5.829, 4.435, 24.436], [8.416, 6.188, 23.329], [8.759, 8.919, 15.811], [7.3, 7.937, 23.043], [6.978, 2.686, 24.856], [6.975, 9.686, 24.853], [0.835, 9.639, 21.136], [7.293, 2.555, 19.518], [1.112, 10.106, 16.5], [2.052, 0.925, 23.032], [9.784, 6.183, 24.802], [8.63, 2.69, 21.139], [8.414, 2.689, 23.325], [3.168, 9.676, 23.33], [1.963, 1.7, 14.818], [7.705, 9.731, 19.307], [6.043, 9.534, 14.901], [9.827, 4.437, 22.84], [2.056, 7.924, 23.039], [7.3, 4.442, 23.045], [2.052, 4.425, 23.034], [3.682, 9.646, 21.186], [9.786, 2.685, 24.796], [5.831, 7.932, 24.438], [3.168, 2.677, 23.325], [5.996, 0.207, 16.22], [5.129, 6.111, 16.493], [3.569, 6.116, 17.214], [3.45, 7.892, 19.259], [0.686, 2.397, 17.225], [2.492, 7.66, 12.926], [7.743, 6.66, 14.552], [8.787, 7.939, 19.13], [2.842, 3.641, 15.169], [6.679, 9.745, 17.548], [6.239, 1.996, 17.46], [8.666, 3.358, 16.203], [4.538, 7.705, 12.976], [9.115, 7.334, 15.293], [8.346, 4.457, 19.2], [6.87, 10.476, 13.124], [1.106, 4.615, 15.679], [9.386, 6.277, 16.778], [3.474, 0.785, 19.207], [2.133, 2.524, 19.008], [7.06, 1.395, 15.008], [8.089, 8.861, 12.679], [4.926, 9.815, 12.519], [0.71, 1.14, 15.918], [5.568, 6.544, 11.66], [5.628, 3.965, 18.768]]}, "structure_after_r2SCAN": {"cell_angstrom": [10.5, 10.5, 30.0], "elements": "Si O O O O Si O Si O O O O O O O O Si O O O O Si Si O Si Si Si Si O O O O O O O O O Si O O O Si Si O O O Si O Si Si Si Si O O Si O O O O O O O Si Si O O Si Si O Si O O Hf O O O Hf O O Hf O Hf Hf Hf O O O Hf Hf Hf O O O O O O O O O O O Hf O Hf Hf O O O Hf Hf O Hf O Hf O O O O O Hf Hf O O O O O Hf O O O O Hf Hf O Hf O O O O O O O Hf Hf Mo Mo O O O O O O Lu O O O Lu Mo O Lu O O O Lu O O O Mo O O", "tags": "11111001100110100000000001110111011111111100100110011011011010110000000121211111112121121212121212212222112111111121222221222111221221112222122211111111111111111111111111", "positions_angstrom": [[1.085, 0.19, 11.59], [7.334, 4.51, 11.679], [4.745, 0.728, 16.26], [2.522, 3.652, 11.155], [4.02, 0.118, 10.277], [8.188, 0.898, 6.787], [1.486, 5.811, 5.138], [3.915, 0.36, 11.869], [1.214, 5.424, 12.493], [5.612, 6.841, 7.135], [10.018, 4.666, 8.398], [3.996, 3.047, 17.274], [10.087, 1.355, 14.901], [2.063, 1.444, 7.758], [8.882, 9.129, 10.228], [3.98, 1.221, 5.81], [5.26, 0.381, 6.38], [0.76, 6.857, 7.454], [5.217, 0.581, 7.981], [10.128, 4.132, 5.891], [8.543, 2.496, 7.114], [6.962, 6.324, 7.933], [1.515, 7.2, 6.048], [6.756, 0.891, 5.975], [4.861, 9.972, 9.089], [1.333, 4.712, 11.054], [10.12, 2.436, 10.615], [8.816, 2.454, 14.9], [9.312, 0.175, 5.813], [4.094, 1.898, 12.211], [10.313, 7.407, 11.688], [10.43, 3.984, 10.808], [3.102, 7.544, 6.261], [10.403, 9.852, 12.264], [8.567, 2.257, 10.946], [2.446, 10.445, 12.399], [6.278, 9.442, 9.736], [5.558, 3.357, 17.471], [1.372, 10.351, 10.023], [10.41, 1.786, 9.159], [6.552, 5.561, 9.311], [7.737, 3.01, 12.139], [1.259, 4.335, 5.852], [4.125, 8.691, 8.396], [1.548, 5.688, 9.761], [7.865, 5.227, 7.068], [2.407, 1.551, 6.128], [0.098, 7.144, 14.224], [0.938, 6.982, 12.796], [0.943, 5.465, 8.275], [9.067, 4.085, 7.147], [7.751, 9.159, 9.084], [6.662, 1.907, 12.522], [0.387, 9.993, 7.677], [9.365, 8.724, 11.715], [6.116, 2.801, 20.99], [1.448, 0.438, 5.432], [0.583, 1.711, 11.702], [5.004, 4.015, 10.82], [7.754, 7.709, 8.366], [8.715, 3.178, 13.476], [8.077, 10.421, 8.132], [6.103, 5.214, 10.841], [3.944, 3.487, 11.919], [0.643, 8.482, 5.495], [5.111, 9.277, 6.056], [0.287, 9.986, 6.054], [4.492, 8.036, 6.939], [2.027, 2.975, 5.394], [0.948, 0.635, 8.679], [1.867, 4.512, 7.355], [3.996, 4.256, 13.339], [8.651, 9.68, 23.406], [6.625, 8.305, 20.054], [4.77, 9.673, 24.892], [1.171, 0.645, 19.219], [10.364, 0.97, 20.736], [6.633, 0.601, 20.092], [3.61, 2.646, 21.24], [10.632, 4.497, 16.972], [5.144, 7.022, 14.832], [4.924, 7.766, 20.846], [0.816, 0.918, 24.503], [2.387, 9.63, 19.692], [7.536, 0.931, 23.123], [6.08, 5.994, 20.724], [5.871, 4.328, 16.114], [6.068, 0.926, 24.517], [7.649, 6.367, 19.516], [3.408, 6.164, 23.412], [1.181, 7.984, 19.26], [1.961, 9.666, 24.93], [8.976, 1.035, 19.197], [4.77, 6.168, 24.894], [3.597, 6.171, 21.297], [1.962, 6.163, 24.931], [0.801, 4.828, 18.858], [7.215, 6.18, 24.944], [1.965, 2.665, 24.93], [0.91, 6.127, 21.056], [4.82, 4.423, 22.929], [0.818, 7.916, 24.508], [4.816, 0.921, 22.931], [0.817, 4.416, 24.506], [4.823, 4.374, 20.736], [8.986, 9.695, 21.2], [4.773, 2.675, 24.886], [0.848, 2.791, 20.644], [10.177, 4.434, 20.711], [10.318, 7.946, 20.804], [3.348, 4.516, 19.403], [4.877, 1.047, 20.862], [8.872, 6.245, 21.226], [2.29, 6.221, 19.602], [10.063, 0.93, 22.919], [6.803, 6.756, 17.638], [10.068, 7.925, 22.924], [4.82, 7.916, 22.934], [10.02, 9.68, 24.877], [6.067, 4.426, 24.519], [8.653, 6.179, 23.412], [9.02, 8.894, 15.971], [7.538, 7.928, 23.126], [7.216, 2.677, 24.939], [7.213, 9.677, 24.936], [1.056, 9.649, 21.209], [7.549, 2.556, 19.602], [1.584, 10.24, 16.345], [2.289, 0.916, 23.115], [10.022, 6.174, 24.885], [8.88, 2.676, 21.24], [8.651, 2.68, 23.408], [3.406, 9.667, 23.413], [2.457, 1.956, 14.841], [7.912, 9.716, 19.385], [6.392, 9.612, 15.006], [10.065, 4.428, 22.923], [2.294, 7.915, 23.122], [7.538, 4.433, 23.128], [2.29, 4.416, 23.117], [3.892, 9.641, 21.266], [10.024, 2.676, 24.879], [6.069, 7.923, 24.521], [3.406, 2.668, 23.408], [6.384, 0.355, 16.258], [5.711, 6.21, 16.294], [4.201, 6.127, 17.092], [3.66, 7.858, 19.328], [1.044, 2.444, 17.236], [2.374, 7.673, 12.859], [7.69, 6.537, 15.103], [8.99, 7.915, 19.222], [3.364, 3.872, 15.269], [6.857, 9.862, 17.658], [6.638, 2.128, 17.584], [9.13, 3.472, 16.1], [4.45, 7.658, 12.883], [9.225, 7.297, 15.439], [8.605, 4.444, 19.309], [6.941, 10.443, 13.121], [1.585, 4.768, 15.813], [9.819, 6.342, 16.855], [3.728, 0.767, 19.269], [2.421, 2.525, 19.069], [7.536, 1.441, 15.104], [8.127, 8.769, 12.722], [4.952, 9.811, 12.585], [1.17, 1.294, 15.831], [5.509, 6.513, 11.578], [5.97, 4.114, 18.859]]}, "run_times": ["melt and quench of 2 cells with the learned potential PET-MAD, 64 runs (170 atoms): 2,502 to 6,261 s each on 4 vCPUs (AMD EPYC, Intel Xeon).", "r²SCAN relaxation, 128 runs (170 atoms): 121 to 1,230 s each on 16 vCPUs (AMD EPYC, Intel Xeon).", "HSE06 single point, 4 runs (170 atoms): 420 to 879 s each on 16 vCPUs (AMD EPYC)."]}